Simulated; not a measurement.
{"formula": "Sr3YPt8", "space_group": "R3m", "property": "relaxed structure and formation energy", "method": {"name": "r²SCAN", "program": "our DFT code", "known_error": "On alloys and other crystals with few anions or none in our tests, it missed measured formation enthalpies by 0.05 eV per atom and volumes by 1.5% on average. Its competing phases and elements may have used any of our builds. Put on one zero, their energies agreed within 0.13 meV per atom in nine of ten, but about one magnetic run in fifty ended in another state."}, "notes": ["A learned potential took the relaxation's first steps, and DFT finished it. No distortion of lower symmetry was looked for, except any that an order of spins or orbitals brings, so the crystal may be unstable against one.", "The values with spin–orbit coupling rest on a further run, with no atom moved. All the others leave it out. In our tests on six compounds, our DFT code and VASP differed by 0.01 eV per atom on average in the coupling's effect on the formation energy.", "The hull is built from a list of measured and predicted phases of these elements, in the same method. Most of those were relaxed by a learned potential and then loosely by DFT, which in a few left the potential's cell as it was.", "In our tests the cohesive energies of 22 transition metals missed by 0.4 eV per atom on average, and a compound carries its elements' errors in proportion.", "The states at the Fermi level are averaged over about 0.1 eV.", "A label such as Sr1 counts that element's sites, in the structure's order.", "The formation energy is relative to fcc Sr (ferromagnetic in r²SCAN, unlike the real metal; the moments lower that metal by about 8 meV per Sr atom), hcp Y (ferromagnetic in r²SCAN, unlike the real metal; the moments lower that metal by about 40 meV per Y atom) and fcc Pt.", "Our list of phases has no other structure of this formula, so none was compared."], "values": {"formation_energy_eV_per_atom": -0.983, "energy_above_hull_meV_per_atom": 31, "cohesive_energy_eV_per_atom": 5.56, "band_gap_eV": 0.0, "states_at_fermi_level_per_eV_per_atom": 0.83, "unenhanced_sommerfeld_coefficient_mJ_per_K2_per_mol_of_atoms": 1.95, "density_g_per_cm3": 13.51, "volume_Å3_per_atom": 19.59, "magnetic_order": "none", "formation_energy_with_spin_orbit_eV_per_atom": -0.954, "band_gap_with_spin_orbit_eV": 0.0, "states_at_fermi_level_with_spin_orbit_per_eV_per_atom": 0.85, "dimensions_of_bonding": 3, "is_polar": true, "nearest_neighbours_Å": {"Pt–Pt": 2.7, "Sr–Pt": 3.17, "Y–Pt": 3.18}, "neighbours": {"Sr1": "12 Pt (6 at 3.17, 3 at 3.20 and 3 at 3.23 Å), 1 Sr at 3.35 Å and 3 Y at 3.39 Å", "Sr2": "12 Pt (3 at 3.22, 3 at 3.26 and 6 at 3.27 Å) and 4 Sr at 3.35 Å", "Sr3": "12 Pt (3 at 3.22, 3 at 3.25 and 6 at 3.28 Å), 3 Sr at 3.35 Å and 1 Y at 3.38 Å", "Y": "12 Pt (9 at 3.18 and 3 at 3.23 Å) and 4 Sr (1 at 3.38 and 3 at 3.39 Å)", "Pt1": "6 Pt (3 at 2.70 and 3 at 2.71 Å), 3 Y at 3.23 Å and 3 Sr at 3.23 Å [icosahedron]", "Pt2": "6 Pt at 2.79 Å and 6 Sr at 3.22 Å [icosahedron]", "Pt3": "6 Pt at 2.70 to 2.79 Å, 2 Y at 3.18 Å and 4 Sr (1 at 3.20, 1 at 3.26 and 2 at 3.28 Å) [icosahedron]", "Pt4": "6 Pt at 2.71 to 2.79 Å, 5 Sr (2 at 3.17, 1 at 3.25 and 2 at 3.27 Å) and 1 Y at 3.18 Å [icosahedron]"}, "lowest_mixture_of_other_formulas": [{"formula": "SrPt2", "space_group": "Fd-3m", "share_of_atoms": 0.75, "formation_energy_eV_per_atom": -0.946, "structure_is_from": "the Materials Project"}, {"formula": "YPt2", "space_group": "Cmcm", "share_of_atoms": 0.25, "formation_energy_eV_per_atom": -1.216, "structure_is_from": "our own calculations"}], "energy_above_that_mixture_meV_per_atom": 31}, "structure": {"cell": {"a": 5.501, "c": 26.919}, "sites": [["Sr", "3a", 0, 0, 0], ["Sr", "3a", 0, 0, 0.1244], ["Sr", "3a", 0, 0, 0.497], ["Y", "3a", 0, 0, 0.6226], ["Pt", "3a", 0, 0, 0.3108], ["Pt", "3a", 0, 0, 0.8112], ["Pt", "9b", 0.165, 0.835, 0.8966], ["Pt", "9b", 0.1685, 0.8315, 0.3921]], "relaxed_in": "r²SCAN", "before_relaxation": {"source": "a calculated one from the Alexandria database", "space_group": "R3m", "cell": {"a": 5.548, "c": 27.072}, "sites": [["Sr", "3a", 0, 0, 0], ["Sr", "3a", 0, 0, 0.1243], ["Sr", "3a", 0, 0, 0.4974], ["Y", "3a", 0, 0, 0.623], ["Pt", "3a", 0, 0, 0.3109], ["Pt", "3a", 0, 0, 0.8113], ["Pt", "9b", 0.165, 0.835, 0.8967], ["Pt", "9b", 0.1686, 0.8314, 0.3922]]}}, "notes_on_the_results": {"notes": ["The YPt₂ in the mixture lies 45 meV per atom below a measured form, which is in space group Fd-3m (COD 2310882).", "No lower state came from starting with parallel or opposed spins."]}, "run_times": {"relaxation_and_ground_state": ["The learned potential PET-MAD, first guess at the structure, which DFT may not use (12 atoms): 16 s on 4 vCPUs (AMD EPYC).", "Our DFT code, r²SCAN single point, 20 runs (12 atoms): from 16 s (32 k-points, spin-polarised) to 39 s (196 k-points, spin-polarised, light settings) on 4 vCPUs (AMD EPYC), summing to 11 min.", "Our DFT code, r²SCAN single point, 3 runs (12 atoms, 196 k-points, spin-polarised, light settings): 21 to 29 s each on 16 vCPUs, summing to 72 s.", "Our DFT code, r²SCAN relaxation (12 atoms, 196 k-points, 4 steps): 15 s on 16 vCPUs (AMD EPYC).", "Our DFT code, r²SCAN single point with band energies (12 atoms, 196 k-points, bands at 98 k-points): 18 s on 16 vCPUs (AMD EPYC).", "Our DFT code, r²SCAN single point with density of states (12 atoms, 108 k-points, 864-point k-mesh for the density of states): 15 s on 16 vCPUs (AMD EPYC).", "Our DFT code, r²SCAN+SOC single point with density of states (12 atoms, 108 k-points, 864-point k-mesh for the density of states): 61 s on 16 vCPUs (AMD EPYC).", "Together these used 94 vCPU-minutes."]}}